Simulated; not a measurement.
{"formula": "Bi3ScO6", "space_group": "P2_1/c", "property": "Seebeck coefficient against doping and temperature", "of": {"carriers": "holes"}, "method": {"name": "Boltzmann equation at a constant relaxation time, on r²SCAN's bands with spin–orbit coupling", "program": "The DFT code and BoltzTraP2 26.3.1", "known_error": "In our only tests with gaps over 1 eV in r²SCAN, on three oxides and TiCoSb, whose gaps reach 2.2 eV, it fell short of all 14 measured coefficients, typically by a third. Our checks add no k-points between the lines that a note describes, so a value can occasionally be off by several times what they show, above all where many bands cross near an edge, as in a supercell."}, "notes": ["Each mass is that of one parabolic band with as many holes and the same conductivity or Seebeck coefficient.", "The values without an axis are for grains of all orientations side by side. In so low a symmetry the axes are the conductivity's principal ones, which are found anew at each doping and temperature.", "While one sign of carrier conducts, the coefficient depends on how the relaxation time changes with energy, and not on its length. The second set of values has scattering in proportion to the density of states, which in doped crystals missed measurements by more, nearly always falling short, and sometimes had the wrong sign.", "Doping only moves the Fermi level in the static crystal's bands, which is crude at 10²¹ per cm³. Phonon drag and polarons are left out, and whether the crystal can be so doped or so heated isn't calculated.", "The remaining notes are on the crystal's structure and ground state.", "With spin–orbit coupling a gap in r²SCAN is usually too narrow, so it needn't be nearer the real one than the gap without."], "caution": "Some of these results are doubtful; see the notes after them.", "structure": {"cell": {"a": 5.677, "b": 6.205, "c": 10, "beta": 123.83}, "sites": [["Bi", "2a", 0, 0, 0], ["Bi", "4e", 0.2321, 0.0329, 0.7446], ["Sc", "2d", 0.5, 0, 0.5], ["O", "4e", 0.1209, 0.1641, 0.4425], ["O", "4e", 0.2793, 0.6994, 0.4275], ["O", "4e", 0.4105, 0.0567, 0.2653]], "relaxed_in": "r²SCAN", "starting_structure": "a calculated one from the Alexandria database"}, "values": {"net_doping_per_cm3": [1e+18, 1e+19, 1e+20, 1e+21], "seebeck_coefficient_microvolt_per_K": {"300 K": [611, 416, 239, 105], "600 K": [734, 536, 341, 158], "900 K": [782, 584, 386, 193]}, "seebeck_coefficient_with_scattering_by_density_of_states_microvolt_per_K": {"300 K": [485, 290, 116, 33], "600 K": [624, 427, 235, 82], "900 K": [700, 501, 306, 128]}, "seebeck_coefficient_by_axis_microvolt_per_K": {"best conducting": {"300 K": [611, 415, 238, 104], "600 K": [733, 535, 340, 157], "900 K": [787, 589, 391, 198]}, "second": {"300 K": [614, 419, 242, 107], "600 K": [738, 540, 344, 162], "900 K": [778, 580, 382, 188]}, "third": {"300 K": [606, 410, 233, 104], "600 K": [729, 531, 336, 154], "900 K": [780, 581, 384, 192]}}, "conductivity_over_relaxation_time_1e18_per_ohm_m_s": {"300 K": [0.021, 0.21, 1.9, 15], "600 K": [0.014, 0.14, 1.4, 12], "900 K": [0.01, 0.1, 1.0, 9.2]}, "conductivity_over_relaxation_time_by_axis_1e18_per_ohm_m_s": {"best conducting": {"300 K": [0.025, 0.25, 2.4, 18], "600 K": [0.017, 0.17, 1.7, 14], "900 K": [0.013, 0.13, 1.2, 11]}, "second": {"300 K": [0.024, 0.24, 2.3, 18], "600 K": [0.017, 0.17, 1.6, 14], "900 K": [0.012, 0.12, 1.2, 11]}, "third": {"300 K": [0.013, 0.13, 1.2, 9.0], "600 K": [0.0086, 0.086, 0.83, 6.9], "900 K": [0.0062, 0.062, 0.61, 5.4]}}, "fermi_level_below_the_valence_band_top_eV": {"300 K": [-0.1, -0.04, 0.02, 0.12], "600 K": [-0.3, -0.18, -0.06, 0.08], "900 K": [-0.52, -0.34, -0.16, 0.03]}, "conductivity_mass_in_electron_masses": {"300 K": [1.4, 1.4, 1.4, 1.9], "600 K": [2.0, 2.0, 2.1, 2.4], "900 K": [2.7, 2.7, 2.7, 3.1]}, "seebeck_mass_in_electron_masses": {"300 K": [2.5, 2.5, 2.9, 3.8], "600 K": [3.2, 3.2, 3.3, 3.3], "900 K": [3.1, 3.1, 3.1, 3.0]}, "highest_power_factor_over_relaxation_time_1e10_W_per_m_K2_s": {"300 K": 17, "600 K": 29, "900 K": 34}, "doping_at_that_power_factor_per_cm3": {"300 K": 7e+20, "600 K": 8e+20, "900 K": 1e+21}, "seebeck_coefficient_at_that_power_factor_microvolt_per_K": {"300 K": 128, "600 K": 176, "900 K": 193}, "gap_of_these_bands_eV": 2.33}, "ground_state": {"method": "r²SCAN", "program": "dft", "energy_above_hull_meV_per_atom": 72, "magnetic_order": "none"}, "notes_on_the_results": {"notes": ["The bands have a gap of 2.33 eV, against a gap of 2.70 eV without spin–orbit coupling.", "Within 0.3 eV of their top, the valence bands have maxima at the zone-boundary point k = (0, 0.5, 0.5) (one valley), at the zone-boundary point k = (0, 0.5, 0.5) (one valley, 0.02 eV lower), at a point near k = (0.33, 0, −0.15) (2 valleys, 0.07 eV lower) and at a point near k = (0.42, 0, −0.77) (2 valleys, 0.29 eV lower). Here k is in the reciprocal axes of the conventional cell. Valleys with a barrier of under 15 meV between them count as one. Where two bands cross, the interpolation can make the crossing look like a valley.", "The sums count the calculated bands' states within 1.2 eV of the band edges, with BoltzTraP2's limit on the Fermi function's argument (fd._FD_XMAX) set to 60. For the second set, our script finds the mean squared velocity at each energy in bins of 0.005 meV, on up to eight randomly shifted k-meshes.", "BoltzTraP2 interpolated the bands from 1,072 k-points that symmetry leaves distinct, and misses further points near the edges by about 1 meV. The crystal's lattice planes lie up to 8.3 Å apart, so each k-point near a band edge was put on a line of 16 across the zone, at right angles to those planes. As a check, the sums were repeated with lines of half as many, and with a Fourier series that is smoother from one line to the next, each time with other random shifts. That changes the given tables of Seebeck coefficients and conductivities by 1% or less, with a coefficient's size taken as at least 86 μV/K and at most 500.", "The highest power factor is sought among the dopings of 10¹⁷ to 10²¹ per cm³ that give the coefficient the carriers' own sign, and leave the Fermi level within 0.5 eV of the gap. At 900 K it is still rising at one of those limits.", "The remaining notes are on the crystal's structure and ground state.", "Another structure of this formula, one from Alexandria in space group R-3, lies 13 meV per atom below the crystal.", "Without spin–orbit coupling, a wide gap in r²SCAN of an oxide of Bi is typically within about 10% of the measured edge of absorption."]}, "run_times": {"this_property": ["r²SCAN+SOC single point with band energies, 3 runs (20 atoms, 36 k-points): from 7 s (bands at 5 k-points) to 2.1 min (bands at 170 k-points) on 16 vCPUs, summing to 3.0 min.", "r²SCAN+SOC single point with band energies, 5 runs (20 atoms, 36 k-points): from 1.7 min to 2.9 min (both of those: bands at 179 k-points) on 16 vCPUs (Intel Xeon), summing to 11 min.", "BoltzTraP2, band interpolation and Boltzmann transport, 3 runs (20 atoms, 11 bands): from 23 s to 37 s (both of those: 1,072 irreducible k-points) on 4 vCPUs (AMD EPYC), summing to 86 s.", "BoltzTraP2, band interpolation and search for valleys (20 atoms, 11 bands, 184 irreducible k-points): 3 s on 4 vCPUs (AMD EPYC).", "Together these used 3.8 vCPU-hours."]}}